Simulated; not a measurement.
{"fragment": "SiH2Cl2", "formula": "SiH2Cl2", "covered_by": "F*, 8 in the cell, or 5.1 a nm²", "face": "IrSi(011)", "about": "Part of a network of reactions for the thermal atomic layer deposition of IrSi on itself. The slab was cut from the crystal at rev-vdW-DF2's lattice (a = 5.556, b = 3.295, c = 6.265 Å), and is 7.4 Å thick, with its lowest 50% of atoms held and Si outermost. In rev-vdW-DF2 it had the lowest surface energy, by only 1 to 3%, of 38 endings of 9 low-index faces that aren't polar, each in its smallest cell, at chemical potentials midway between those of the film's equilibria with its two neighbouring solids. In rev-vdW-DF2's tests of this slab with Cl, CO and an adatom, a finer k-mesh than the energies' moved an energy of adsorption by up to 0.03 eV (1.6%), and more held layers by 0.07 eV (4.1%), where the percentages are of those energies' mean size.", "method": "Plane-wave PAW DFT in our DFT code. rev-vdW-DF2 made the structures and vibrations, from starts that learned potentials proposed, and r²SCAN+rVV10, optB88-vdW and RPBE are single points on those structures. optB88-vdW is close kin to rev-vdW-DF2, so their agreement shows little. RPBE has no dispersion, so it binds large fragments too weakly, to the slab and to each other. A star marks what is adsorbed. Energies are electronic, with no zero-point energy unless they say so. PET-MAD ran with D3 dispersion. The slab is Ir48Si48, with its lowest 48 atoms held, in a cell of 1.57 nm² by 25 Å, with a dipole correction. Its k-mesh is 2×2 shifted for structures and 2×2 shifted for energies, which are extrapolated from a Gaussian smearing of 0.2 eV. Each energy had a search for lower electronic states. rev-vdW-DF2's also tested for a magnet, and the other methods have spin only where it found one. In a bond or a structure the slab's atoms are marked (s) and the layer's (l), and z is from the slab's highest atom under the layer alone. Atoms count as bonded within 1.22 times the sum of their covalent radii plus 0.1 Å, and hollows of different stacking aren't told apart. Wavenumbers are with the slab held still, so by the reduced mass the stretch of a bond to one of its atoms is too low, by up to about half where that atom is much the lighter. The layer is held still too, so the stretch of a heavy atom's bond to one of its light atoms can be several times too low. The layer's copies are spectators, and whatever the equation names is added to them. Every structure has that same count, which stay whole on the slab but are arranged anew, and its energy is taken against the layer alone, as its own search arranged it, which needn't be the lowest way. What is added can squeeze the spectators into the rest of a small cell, which can cost more than on a wide face at this coverage. Only a metal atom that is added, bare or in a complex, may bond to spectators, and not if one of its ligands is their like. Any other bond to one counts as another species, and so as another step. Whether such a layer would form, or last at a process's temperature, isn't tested here.", "the_layer_alone_in_rev-vdW-DF2": {"copies_by_their_bonds": {"F to 1 Si": 8}}, "known_errors": ["Against 9 binding energies of H, O and small molecules on Ru, Rh and Ir, derived from measurements, the mean absolute error was 0.33 eV (29% of the mean size) in rev-vdW-DF2, 0.49 (43%) in r²SCAN+rVV10, 0.33 (29%) in optB88-vdW and 0.29 (25%) in RPBE. In rev-vdW-DF2, all of them were too strong. RPBE's error is mostly that of NH₃ and two alkanes, which it binds too weakly or not at all. In rev-vdW-DF2, 7 differences between them of over 0.2 eV (0.61 on average) were 25% off, and 100% had the right sign. So rev-vdW-DF2 missed our pass mark (0.2 eV and 25%, with differences under 50% off and 85% right in sign). Trends between faces are barely tested. No measured case had a halogen, a precursor or a large ligand, or was on Mo or a compound.", "That check is of clean faces. Among spectators only two values were checked, water's binding among O on Ru and CO's barrier to burning among O on Rh (with 0.44 of a layer, against the measured 0.5), and the mean absolute error was 0.18 eV (20% of the mean size) in rev-vdW-DF2, 0.33 (37%) in r²SCAN+rVV10, 0.18 (21%) in optB88-vdW and 0.27 (30%) in RPBE. These are too few for a pass.", "A lower arrangement may exist. A fragment that is no step's reactant has seldom had such a start.", "Of 161 random states and tops on covered faces, a search twice as long from another seed found one lower by over 0.1 eV for 29 (18%), by 1.12 eV at most, and only a higher one for 25. It found one for 1 of the 2 that had none.", "In 14 random cases with no spin in the narrower cells, VASP's r²SCAN+rVV10 gave the saddles' heights over their two ends within 0.008 eV of this program's on average (1.0% of their mean size), and 0.04 eV at worst."], "search": "The learned potential PET-MAD relaxed 56 starts, and then 32 changes to the lowest. The starts brought the free molecule down onto the layer or into a hole in it, or took its poses from the clean face, so a lower form may lie behind a barrier. Some were set aside, as it broke up (17 starts); a spectator rose out of contact with the slab (8 starts); one of the slab's atoms left its site (2 starts); it bonded to a spectator (1 start). Another learned potential relaxed the lowest again. DFT relaxed 5 of the proposed structures.", "reaction": "SiH2Cl2(g) → SiH2Cl2*", "its_energy_eV": {"covered": {"rev-vdW-DF2": -0.61, "r²SCAN+rVV10": -0.7, "optB88-vdW": -0.72, "RPBE": 0.23, "range": "0.95 eV, 168% of their mean size (0.11 eV without RPBE)", "signs": "differ, but only by RPBE's"}}, "in_rev-vdW-DF2": {"bonded": "H to 1 Ir", "bonds_to_the_slab_Å": {"H4–Ir(s)": [1.92]}, "own_bonds_Å": {"Cl1–Si2": 2.04, "Si2–H3": 1.47, "Si2–H4": 1.56, "Si2–Cl5": 2.04}, "bader_charge_e": 0.15, "bader_charges_e": {"Cl1": -0.71, "Si2": 2.71, "H3": -0.59, "H4": -0.55, "Cl5": -0.71}, "work_function_eV": {"the_layer_alone": 6.68, "with_it": 6.33}, "wavenumbers_cm-1": "30 54 64 73 80 158 188 503 587 594 664 791 807 1778 2251", "to_the_nearest_spectators_Å": ["Si2–F(l) 3.05", "Si2–F(l) 3.16", "Cl5–F(l) 3.21"], "structure_Å": "Cl1 0.00 0.00 3.17; Si2 0.59 -1.88 2.66; H3 1.88 -2.22 3.29; H4 0.70 -1.86 1.11; Cl5 -0.81 -3.31 3.07; Ir(s) 1.29 -1.89 -0.73; F(l) 2.19 -4.25 1.60; F(l) 3.26 -0.55 1.62; F(l) -2.64 -1.12 1.59"}, "notes": ["So that value says nothing of the layer's effect, and isn't given."], "doubts": ["Some of these results are doubtful; see the notes after them."], "notes_on_the_results": {"doubts": ["On PET-MAD 23 of 56 starts of SiH2Cl2* broke up, so it may split where it reaches the slab, as most of those starts put it in a ready hole in the layer. Its state is only the lowest that stayed whole."]}, "run_times": ["a search for a fragment's layers with the learned potential PET-MAD (120 atoms): 2,787 s on 16 vCPUs (AMD EPYC).", "anneals by molecular dynamics, and relaxations with a learned potential, and not DFT (104 atoms): 129 s on one shared H100.", "relaxations with a learned potential, and not DFT, 2 runs (104 to 109 atoms): 2 s each on one shared H100.", "rev-vdW-DF2 relaxation of a slab in our DFT code, 6 runs (104 to 109 atoms): 112 to 755 s each on 16 vCPUs (AMD EPYC, Intel Xeon).", "rev-vdW-DF2 single point on a slab in our DFT code, with a search for lower electronic states, 4 runs (104 to 109 atoms): 55 to 395 s each on 16 vCPUs (AMD EPYC, Intel Xeon).", "a search for a fragment's poses with the learned potential PET-MAD (101 atoms): 698 s on 16 vCPUs (AMD EPYC).", "a search for a fragment's poses among spectators with the learned potential PET-MAD (109 atoms): 317 s on 16 vCPUs (AMD EPYC).", "r²SCAN+rVV10 single point on a slab in our DFT code, with a search for lower electronic states, 2 runs (104 to 109 atoms): 187 to 221 s each on 16 vCPUs (Intel Xeon).", "optB88-vdW single point on a slab in our DFT code, with a search for lower electronic states, 2 runs (104 to 109 atoms): 55 to 58 s each on 16 vCPUs (AMD EPYC, Intel Xeon).", "RPBE single point on a slab in our DFT code, with a search for lower electronic states, 2 runs (104 to 109 atoms): 44 to 82 s each on 16 vCPUs (AMD EPYC, Intel Xeon).", "rev-vdW-DF2 force constants of an adsorbate by finite differences in our DFT code (109 atoms): 565 s on 16 vCPUs (AMD EPYC)."]}